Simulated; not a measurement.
{"formula": "WMo5", "space_group": "Cmmm", "property": "optical response and colour of a metal", "method": {"name": "r²SCAN", "program": "dft", "known_error": "In our tests on 21 metals, its reflectance near 633 nm missed the measured one by 4 percentage points in the median, but by 19 to 28 in copper, TiN and AuAl₂, and in an earlier test by 38 in VN."}, "notes": ["The spectrum is that of independent particles, without local fields or spin–orbit coupling. The free electrons' damping isn't calculated, but taken as 0.1 eV. The transitions between bands are smeared by 0.1 eV, and their lifetimes, which would smooth peaks and dips, are left out.", "A reflectance is a flat surface's at normal incidence, and the colour is that of its mirror reflection in daylight. They and ε are means over polarisations. The film is free-standing and has that mean ε, and the sunlight is AM1.5G. The sphere is far smaller than the wavelength, and a value for a range is a mean over photon energy.", "The lowest plasmon is taken as the first energy at which ε₁ rises through zero with an ε₂ under 2, or under 5 if that zero is sharp. The strongest peak of energy loss can lie far higher. Over 8 eV ε₁ often grazes zero, so the plasmon can be many eV wide, and another zero could have counted. Its energy hasn't been tested against measurement."], "structure": {"cell": {"a": 3.153, "b": 13.379, "c": 4.461}, "sites": [["W", "2a", 0, 0, 0], ["Mo", "2c", 0.5, 0, 0.5], ["Mo", "4i", 0, 0.3333, 0], ["Mo", "4j", 0, 0.1668, 0.5]], "relaxed_in": "r²SCAN", "starting_structure": "a calculated one from the Alexandria database"}, "values": {"unscreened_plasma_energy_of_free_electrons_eV": 8.0, "least_unscreened_plasma_energy_over_polarisations_eV": 7.93, "polarisation_of_plasmon_and_onset": "none, as they are those of the mean ε", "lowest_plasmon_eV": 11.12, "interband_onset_eV": null, "reflectance_percent": {"450 nm": 60, "550 nm": 58, "633 nm": 59, "650 nm": 59}, "permittivity_at_633_nm": {"ε1": 3.9, "ε2": 31}, "interband_ε2": {"0.5 eV": 20, "0.75 eV": 21, "1 eV": 21, "1.25 eV": 18, "1.5 eV": 21, "2 eV": 31, "3 eV": 24, "5 eV": 24}, "colour_CIELAB": {"L*": 81, "a*": 1, "b*": -1, "C*": 1}, "sunlight_absorbed_by_an_opaque_piece_percent": 34, "daylight_through_a_10_nm_film_percent": 14, "width_of_hyperbolic_range_eV": 0.0, "absorption_of_a_small_sphere_in_water_um2_per_um3": {"400 to 700 nm": 9.0, "700 to 1350 nm": 4.8}, "mean_interband_ε2_from_800_to_2500_nm": 20}, "ground_state": {"method": "r²SCAN", "program": "dft", "energy_above_hull_meV_per_atom": 5, "magnetic_order": "none"}, "notes_on_the_results": {"notes": ["The free electrons' plasma energy is 8.00 eV (8.1 along a, 7.9 along b and 7.9 along c). The mean ε₁ first rises through zero at 1.50 eV, but with an ε₂ of 23 that is too damped to count as a plasmon. The lowest zero that is sharp, or has little loss, is the plasmon at 11.12 eV.", "Up to 8 eV, the mean ε₂ of the transitions between bands has local peaks of 31 at 2.0 eV and 29 at 4.7 eV. It is already over 1 at 0.3 eV, the lowest energy that is looked at, so no onset is given. A clear window, in which it stays under 1 just above the plasmon, is looked for only where the plasmon lies under 5 eV.", "Between 0.5 and 5 eV, a small sphere of it in water absorbs with its most prominent peak at 1.44 eV, where its cross-section for each volume is 7.0 μm² per μm³ and ε is −3.0 + 22i for the polarisation that absorbs most. By 5 eV that cross-section has risen further, to 19. The sphere's plasmon needs ε₁ near −3.5 and a small ε₂."]}, "run_times": {"this_property": ["r²SCAN single point with independent-particle optics (6 atoms, 756 k-points, 378-point k-mesh for the optics, 105 bands, k·p interpolation between the k-points): 2.4 min on 4 vCPUs (Intel Xeon)."]}}